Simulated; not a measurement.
{"subject": "Diffusion of one Nb adatom on Mo(100)", "series": ["Adatoms on Mo(100), in which the adatom changes", "Nb adatoms on metals' bcc (100) faces, in which the substrate's metal changes"], "substrate": "The cell has Mo₉₆ and one adatom, in 12.52 × 12.52 Å at 90°, and is 23.3 Å high. It was cut from the bcc crystal (a = 3.130 Å in PBEsol), and its lowest 32 atoms are held. The clean slab was relaxed in each semilocal method, also from one random shake, which found nothing lower by over 0.02 eV. No other reconstruction was tried, whatever the real face does.", "method": {"PBEsol": "Plane-wave PAW in the DFT code, with a cutoff of 420 eV (the middle of a smooth one), 3 × 3 k-points centred on Γ, Gaussian smearing of 0.15 eV extrapolated to zero, and a dipole correction. Sites and saddles were run without spin, unless a test of each found a lower magnetic state. Each site and saddle is converged to 0.03 eV/Å on DFT's own forces, and each saddle's DFT curvature along its path is negative or nearly zero, unless a doubt says otherwise. Forces had an SCF tolerance of 1e-6 eV an atom, which is looser than the default. Each energy had the default, and the program's search for lower electronic states. In a magnetic slab that search keeps the order of the slab's moments.", "r²SCAN+rVV10": "Converged in the same way at its own lattice constant (+0.4%), with a cutoff of 450 eV. Its points began at PBEsol's, and it had no search of its own for other sites or paths.", "RPBE": "Converged in the same way at its own lattice constant (+1.4%), with a cutoff of 420 eV. Its points began at PBEsol's, and it had no search of its own for other sites or paths.", "search": "The learned potential PET-MAD-S v1.6.0 and then PET-OMAD-S v1.0.0, corrected to this case's 74 PBEsol points, proposed the structures. From 9 unlike places it found 1 site and traced 2 paths between sites, and 4 exchanges with one surface atom, of which DFT followed the lowest if it came within about 0.6 eV of the hops. Every energy here is DFT's, but which sites a saddle joins, and the stability of each point in other directions, rest on that corrected potential.", "left_out": "The energies have no zero-point or thermal part, and no spin–orbit coupling. The cell is neutral, and the surface has no defects but those named."}, "known_errors": ["Against 87 measured barriers on flat faces, mostly of metals, r²SCAN+rVV10's median error is 26% (0.08 eV), more often too high than too low, which misses our mark of 20%. Between cases that share an adatom or a substrate and differ by over 0.1 eV, it has the right order in 169 of 186 pairs, with a mean error of 47% of the mean difference. The measurements have errors too, and those of different laboratories sometimes differ severalfold. On the 67 that all three have, the median errors are 25% in r²SCAN+rVV10, 26% in PBEsol and 19% in RPBE.", "Against 26 measured adsorption energies of metal atoms, nearly all on metals, r²SCAN+rVV10's median error is 26% (0.53 eV; always guessing the measured median gives 15%), and it binds too strongly in 21. That misses our mark of 10%.", "A harder search from other starts, begun on another potential, was made for 24 random cases of this sort. It changed none of 31 barriers by over 0.03 eV, and 2 more had a value in only one of the searches. Rearranged structures are only met by chance, and it met one over 0.1 eV below the usual search's lowest in 1 of those cases. In one its lowest site was 1.6 eV (20%) higher.", "In 15 random cases on flat metals, two more layers with a finer k-mesh and more vacuum changed barriers by a mean of 0.01 eV (2% of their mean size) and at most 0.03 eV, and adsorption energies by a mean of 0.04 eV (1% or less of their mean size) and at most 0.14 eV. In 1 case the larger cell gave no barrier. In one more the two cells' lowest sites were unlike structures, 2.8 eV apart.", "In 11 random cases on flat metals, a wider cell changed barriers by a mean of 0.01 eV (3% of their mean size) and at most 0.07 eV, and adsorption energies by a mean of 0.04 eV (1% of their mean size) and at most 0.11 eV. In one more the two cells' lowest sites were unlike structures, 1.1 eV apart."], "meanings": "An adsorption energy is from the clean slab and the free atom, and is negative where the atom binds. A barrier for hopping is the highest saddle on the lowest route that was found from the adatom's lowest site to a copy of it, less that site's energy. A structure counts as rearranged, and not as a site, if an atom of the slab has left its place, or if the adatom lies over 2 Å below where it would touch the slab from above (by covalent radii). In an exchange the adatom takes a surface atom's place, and that atom becomes the adatom. Its barrier also counts from the lowest site.", "doubts": ["Some of these results are doubtful; see the notes after them."], "energies_eV": {"barrier for hopping, in the easiest direction": {"PBEsol": 1.093, "r²SCAN+rVV10": 1.019, "RPBE": 1.12}, "barrier for exchange with a surface atom": {"PBEsol": 1.527, "r²SCAN+rVV10": 1.559, "RPBE": 1.546}, "adsorption energy": {"PBEsol": -7.931, "r²SCAN+rVV10": -6.787, "RPBE": -6.57}}, "agreement_between_methods": ["The barrier for hopping spans 0.101 eV among these 3 methods, or 9% of their mean size.", "The adsorption energy spans 1.361 eV among these 3 methods, or 19% of their mean size.", "Of the easiest hop and exchange, the easiest hop is lower in PBEsol, r²SCAN+rVV10 and RPBE.", "They agree on the sign of each energy that more than one of them gives."], "rates_per_second": {"about": "At 25, 100, 250 and 400 °C, for crossing one copy of that saddle from the site that its barrier counts from, by transition-state theory with no tunnelling or recrossing. Every method takes PBEsol's prefactors, which treat the adatom alone, on a held slab, as a quantum harmonic oscillator. The prefactors haven't been checked against measurements, and an error of 0.1 eV in a barrier changes a rate 49-fold at 25 °C and 5.6-fold at 400 °C.", "hopping, in the easiest direction": {"prefactor": "3.4e12, 3.4e12, 3.4e12, 3.4e12 (from vibrations of 3.7, 3.7 and 6.4 THz at the site, and 5.0 and 5.1 THz across the saddle)", "PBEsol": "1.2e-6, 5.9e-3, 1.0e2, 2.2e4", "r²SCAN+rVV10": "2.1e-5, 5.9e-2, 5.2e2, 8.0e4", "RPBE": "4.0e-7, 2.6e-3, 5.5e1, 1.4e4", "fastest_over_slowest": "51, 23, 9.4, 5.7"}, "exchange with a surface atom": {"prefactor": "3.4e12, 3.4e12, 3.4e12, 3.4e12 (assumed to be that for hopping in the easiest direction, so these rates may be tenfold off or more)", "PBEsol": "5.3e-14, 8.1e-9, 6.6e-3, 1.3e1", "r²SCAN+rVV10": "1.5e-14, 3.0e-9, 3.3e-3, 7.2e0", "RPBE": "2.5e-14, 4.5e-9, 4.3e-3, 9.0e0", "fastest_over_slowest": "3.5, 2.7, 2, 1.7"}}, "routes_in_PBEsol": {"barrier for hopping, in the easiest direction": "Routes of this height span the whole plane. On the corrected potential one of them has 2 moves, of 3.2 and 3.2 Å, and advances by (3.1, -3.1) Å.", "barrier for exchange with a surface atom": "On the corrected potential the Mo atom that is pushed out ends 4.6 Å from where the adatom was."}, "sites_and_saddles_in_PBEsol": {"lowest site": {"place": "0.2 Å from a fourfold hollow", "nearest_neighbours_A": "4 Mo at 2.57, 1 Mo at 2.93", "height_over_the_clean_slab's_outermost_atom_A": 1.46, "most_displaced_atom_of_the_slab": "Mo, by 0.28 Å", "adatom's_Bader_charge_e": 0.13, "adatom's_Hirshfeld_moment_muB": 0.0, "change_in_the_work_function_eV": -0.27, "atoms_around_the_adatom_A": "Nb 0.00 0.00 0.00; Mo 1.51 1.51 -1.43; Mo -1.51 -1.51 -1.43; Mo 1.51 -1.52 -1.43; Mo -1.52 1.51 -1.43; Mo 0.00 0.00 -2.93"}, "saddle of the hop": {"energy_over_the_lowest_site_eV": 1.093, "nearest_neighbours_A": "2 Mo at 2.31", "height_over_the_clean_slab's_outermost_atom_A": 1.13, "most_displaced_atom_of_the_slab": "Mo, by 0.70 Å", "adatom's_Bader_charge_e": 0.3, "adatom's_Hirshfeld_moment_muB": 0.0, "change_in_the_work_function_eV": -0.08, "adatom's_rough_share_of_the_motion_along_the_path": 0.67, "atoms_around_the_adatom_A": "Nb 0.00 0.00 0.00; Mo 0.01 2.09 -0.98; Mo -0.01 -2.09 -0.98; Mo 1.54 0.00 -2.49; Mo -1.54 0.00 -2.49; Mo 2.94 1.52 -1.12; Mo -2.94 -1.52 -1.12; Mo 2.96 -1.50 -1.12; Mo -2.96 1.50 -1.12"}, "saddle of the exchange": {"energy_over_the_lowest_site_eV": 1.527, "nearest_neighbours_A": "1 Mo at 2.44, 1 Mo at 2.56, 2 Mo at 2.72", "height_over_the_clean_slab's_outermost_atom_A": 0.64, "most_displaced_atom_of_the_slab": "Mo, by 1.63 Å, with its neighbours 1 Mo at 2.35, 1 Nb at 2.56, 2 Mo at 2.64 Å", "adatom's_Bader_charge_e": 0.28, "adatom's_Hirshfeld_moment_muB": 0.0, "change_in_the_work_function_eV": 0.08, "adatom's_rough_share_of_the_motion_along_the_path": 0.44, "atoms_around_the_adatom_A": "Nb 0.00 0.00 0.00; Mo 0.77 0.77 -2.18; Mo -1.82 -1.81 -0.07; Mo 2.45 -1.04 -0.58; Mo -1.05 2.44 -0.58; Mo 2.15 2.15 -0.65; Mo 0.61 -2.36 -1.95; Mo -2.36 0.61 -1.95; Mo -0.87 -0.87 -3.64; Mo -2.52 -2.52 -2.19"}, "end of the exchange": {"energy_over_the_lowest_site_eV": -0.08, "nearest_neighbours_A": "1 Mo at 2.61, 1 Mo at 2.72, 1 Mo at 2.74, 2 Mo at 2.77, 1 Mo at 3.02, 1 Mo at 3.04, 1 Mo at 3.08", "height_over_the_clean_slab's_outermost_atom_A": 0.18, "most_displaced_atom_of_the_slab": "Mo, by 2.90 Å, with its neighbours 1 Mo at 2.47, 1 Mo at 2.51, 1 Mo at 2.52, 1 Nb at 2.61, 1 Mo at 2.91 Å", "place": "in the place of the atom that it pushed out", "adatom's_Bader_charge_e": 0.52, "adatom's_Hirshfeld_moment_muB": 0.0, "change_in_the_work_function_eV": -0.2, "atoms_around_the_adatom_A": "Nb 0.00 0.00 0.00; Mo -1.61 -1.62 1.25; Mo -1.53 1.59 -1.59; Mo -1.53 -1.56 -1.66; Mo 1.63 1.57 -1.59; Mo 1.63 -1.57 -1.59; Mo -3.02 -0.08 -0.14; Mo -0.06 -3.04 -0.14; Mo 0.12 3.07 -0.21; Mo 0.05 0.01 -3.17; Mo 3.21 -0.02 -0.22"}}, "clean_surface": {"work_function_eV": {"PBEsol": 4.1, "r²SCAN+rVV10": 4.1, "RPBE": 3.81}, "top_layer's_d_band_centre_from_the_Fermi_level_eV": {"PBEsol": {"Mo": -0.02}}, "largest_Hirshfeld_moment_of_an_atom_muB": {"PBEsol": 0.0, "r²SCAN+rVV10": 0.69, "RPBE": 0.0}}, "free_atom": {"moment_muB": {"PBEsol": 5.0, "r²SCAN+rVV10": 5.0, "RPBE": 5.0}, "has_fractional_occupations_in": ["PBEsol"]}, "notes_on_the_results": {"doubts": ["The clean slab is magnetic in r²SCAN+rVV10 (up to 0.69 μB on an atom), but not in PBEsol and RPBE. That magnetism may be an error of the functional, which its values then carry."]}, "run_times": ["r²SCAN+rVV10 relaxation of a bulk metal in the DFT code (1 atoms): 9 s on 8 vCPUs (AMD EPYC).", "r²SCAN+rVV10 relaxation of a clean slab (96 atoms): 3,451 s on 16 vCPUs (AMD EPYC).", "PBEsol relaxation of a bulk metal in the DFT code (1 atoms): 7 s on 8 vCPUs (AMD EPYC).", "PBEsol relaxation of a clean slab, 2 runs (96 atoms): 278 to 531 s each on 16 vCPUs (AMD EPYC).", "search for sites and paths on the learned potential PET-MAD-S v1.6.0 (97 atoms): 589 s on 8 vCPUs (AMD EPYC).", "PBEsol single points that steer the search in the DFT code, 10 runs (97 atoms): 13 to 28 s each on one H100.", "search for sites and paths on the learned potential PET-OMAD-S v1.0.0, corrected to the DFT points so far, 5 runs (97 atoms): 121 to 885 s each on 8 vCPUs (AMD EPYC, Intel Xeon).", "PBEsol points that settle a minimum, and its search for lower states, in the DFT code, 4 runs (97 atoms): 57 to 92 s each on one H100.", "PBEsol points that settle a saddle, and its search for lower states, in the DFT code, 5 runs (97 atoms): 52 to 89 s each on one H100.", "PBEsol single point of a clean slab, with the search for lower states, in the DFT code (96 atoms): 424 s on 16 vCPUs (AMD EPYC).", "PBEsol states of a free atom in the DFT code (1 atoms): 28 s on 8 vCPUs (AMD EPYC).", "PBEsol single points for the adatom's vibrations in the DFT code, 3 runs (97 atoms): 26 to 44 s each on one H100.", "r²SCAN+rVV10 single point of a clean slab, with the search for lower states, in the DFT code (96 atoms): 1,305 s on 16 vCPUs (AMD EPYC).", "r²SCAN+rVV10 states of a free atom in the DFT code (1 atoms): 89 s on 8 vCPUs (AMD EPYC).", "r²SCAN+rVV10 points that settle a minimum, and its search for lower states, in the DFT code (97 atoms): 122 s on one H100.", "r²SCAN+rVV10 points that settle a saddle, and its search for lower states, in the DFT code, 3 runs (97 atoms): 414 to 532 s each on one H100.", "RPBE relaxation of a bulk metal in the DFT code (1 atoms): 7 s on 8 vCPUs (AMD EPYC).", "RPBE relaxation of a clean slab, 2 runs (96 atoms): 254 to 824 s each on 16 vCPUs (AMD EPYC).", "RPBE single point of a clean slab, with the search for lower states, in the DFT code (96 atoms): 613 s on 16 vCPUs (AMD EPYC).", "RPBE states of a free atom in the DFT code (1 atoms): 17 s on 8 vCPUs (AMD EPYC).", "RPBE points that settle a minimum, and its search for lower states, in the DFT code (97 atoms): 61 s on one H100.", "RPBE points that settle a saddle, and its search for lower states, in the DFT code, 3 runs (97 atoms): 65 to 81 s each on one H100."]}